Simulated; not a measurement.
{"formula": "Tl3Mg2UTe6", "space_group": "C2/m", "property": "electric field gradients and quadrupole couplings", "method": {"name": "r²SCAN+rVV10", "program": "dft", "known_error": "In our tests on 74 crystals, none a known magnet or with a U, 83 quadrupole couplings lay typically 10% from the measured ones, but small ones can be far off, and in four salts with nearly degenerate d orbitals Fe's Mössbauer splittings were mostly 1.6 to 3 times too large."}, "notes": ["The gradients are for atoms at rest. Vzz is the tensor's principal value of largest size. A coupling is the size of eQVzz/h, for the isotope's tabulated quadrupole moment Q (Stone, IAEA, INDC(NDS)-0833, 2021). A site's number counts its element's sites in the structure's order.", "Spin–orbit coupling is left out, which can move the gradients at and beside Tl, U and Te. In our tests it moved some heavy elements' by next to nothing, and Bi's in Bi₂Se₃ by over half.", "We haven't compared a gradient at Tl1 and Tl2 with measurement, so the known error doesn't cover it.", "The gradients are those of the magnetic state, whose order, uneven filling of the orbitals or slight distortion can give a site a gradient or an asymmetry that the structure's symmetry forbids. Where it makes a site's atoms differ, the largest is given. An NQR line leaves out the hyperfine field of that order, which would split it.", "The remaining notes are on the crystal's structure and ground state.", "A partly filled 5f shell has several states in r²SCAN, and a calculation can end in one that is up to 0.1 eV per atom above the lowest, with another gap and another ranking of the magnetic orders.", "The ground state's moments on uranium are the spins alone, without the orbital moments that spin–orbit coupling brings. The real moments on uranium, and their order, may be quite different, or they may vanish.", "With moments on an open 5f shell, the gap in r²SCAN+rVV10 was typically one to two thirds of HSE06's in our tests, both without spin–orbit coupling, which may narrow them.", "r²SCAN+rVV10 can choose the wrong magnetic order, or give one to a crystal that really has none."], "caution": "Some of these results are doubtful; see the notes after them.", "structure": {"cell": {"a": 7.435, "b": 12.887, "c": 8.422, "beta": 107.05}, "sites": [["Tl", "2a", 0, 0, 0], ["Tl", "4g", 0, 0.3343, 0], ["Mg", "4h", 0, 0.1671, 0.5], ["U", "2d", 0, 0.5, 0.5], ["Te", "4i", 0.2366, 0, 0.7113], ["Te", "8j", 0.2368, 0.3333, 0.709]], "relaxed_in": "r²SCAN+rVV10", "starting_structure": "a calculated one from the Alexandria database"}, "values": {"sites": {"Tl1": {"Vzz_1e21_V_per_m2": -5.03, "asymmetry": 0.69}, "Tl2": {"Vzz_1e21_V_per_m2": -4.92, "asymmetry": 0.33}, "Mg": {"Vzz_1e21_V_per_m2": -0.083, "asymmetry": 0.53, "Vzz_axis": "at 23° to its shortest bond (to Te)", "isotope": "25Mg", "quadrupole_coupling_size_MHz": 0.397, "highest_NQR_line_MHz": 0.113}, "U": {"Vzz_1e21_V_per_m2": null}, "Te1": {"Vzz_1e21_V_per_m2": 8.65, "asymmetry": 0.7}, "Te2": {"Vzz_1e21_V_per_m2": 7.99, "asymmetry": 0.84}}}, "ground_state": {"method": "r²SCAN+rVV10", "program": "dft", "energy_above_hull_meV_per_atom": 17, "magnetic_order": "antiferromagnetic"}, "notes_on_the_results": {"notes": ["In 10²¹ V/m², Vzz comes out as +1.73 (asymmetry 0.33) at U. That isn't given as a value, since the f shell may be partly filled, and this calculation can't be relied on for which of its orbitals are filled.", "Where the asymmetry is near 1, Vzz's sign and axis say little.", "The remaining notes are on the crystal's structure and ground state.", "The ground state's band edges weren't searched for again with spin–orbit coupling, so its gap with that may be too wide."]}, "run_times": {"this_property": ["r²SCAN+rVV10 single point with electric field gradients (24 atoms, 50 k-points, spin-polarised): 62 s on 16 vCPUs (AMD EPYC)."]}}